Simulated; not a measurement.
{"fragment": "BHOC(CF3)(CHC(CF3)(O))", "formula": "BC5H2O2F6", "face": "Ir(100)", "about": "Part of a network of reactions for the thermal atomic layer deposition of Ir on itself. The slab was cut from the crystal at rev-vdW-DF2's lattice (a = 3.859 Å), and is 7.7 Å thick, with its lowest 60% of atoms held. In rev-vdW-DF2 its surface energy is 22% above that of the lowest face that was tried, (111). In rev-vdW-DF2's tests of this slab with Cl, CO and an adatom, a finer k-mesh than the energies' moved an energy of adsorption by up to 0.009 eV (0.5%), a wider cell (where the site was the same) by 0.02 eV (0.9%), and more held layers by 0.06 eV (3.3%), where the percentages are of those energies' mean size. This face is as it was cut. A real clean Ir(100) takes on a denser, nearly hexagonal top layer, which many adsorbates undo, and which wasn't calculated.", "method": "Plane-wave PAW DFT. rev-vdW-DF2 made the structures and vibrations, from starts that learned potentials proposed, and r²SCAN+rVV10, optB88-vdW and RPBE are single points on those structures. optB88-vdW is close kin to rev-vdW-DF2, so their agreement shows little, and RPBE has no dispersion, so it binds large fragments too weakly. A star marks what is adsorbed. Each fragment is alone in its cell on a clean face, where a film that grows is crowded and rough. Energies are electronic, with no zero-point energy unless they say so. The slab is Ir125, with its lowest 75 atoms held, in a cell of 1.86 nm² by 25 Å, with a dipole correction. Its k-mesh is 2×2 shifted for structures and 3×3 shifted for energies, which are extrapolated from a Gaussian smearing of 0.2 eV. Each energy had a search for lower electronic states. rev-vdW-DF2's also tested for a magnet, and the other methods have spin only where it found one. Free molecules and solids were relaxed in rev-vdW-DF2 too, in cells and meshes of their own, and each method has one cutoff for them and the slab. Atoms count as bonded within 1.22 times the sum of their covalent radii plus 0.1 Å, and hollows of different stacking aren't told apart. Wavenumbers are with the slab held still, so by the reduced mass the stretch of a bond to one of its atoms is too low, by up to about half where that atom is much the lighter.", "search": "The learned potential PET-MAD relaxed 112 starts, which were made by docking it at random sites. It then tried 96 changes to the lowest. Another learned potential relaxed 144 more starts. DFT relaxed 4 of the proposed structures.", "known_errors": ["Against 9 binding energies of H, O and small molecules on Ru, Rh and Ir, derived from measurements, the mean absolute error was 0.33 eV (29% of the mean size) in rev-vdW-DF2, 0.49 (43%) in r²SCAN+rVV10, 0.33 (29%) in optB88-vdW and 0.29 (25%) in RPBE. In rev-vdW-DF2, all of them were too strong. RPBE's error is mostly that of NH₃ and two alkanes, which it binds too weakly or not at all. In rev-vdW-DF2, 7 differences between them of over 0.2 eV (0.61 on average) were 25% off, and 100% had the right sign. So rev-vdW-DF2 missed our pass mark (0.2 eV and 25%, with differences under 50% off and 85% right in sign). Trends between faces are barely tested. No measured case had a halogen, a precursor or a large ligand, or was on Mo or a compound.", "A random 75 early fragments were searched again, about three times as hard and from another seed. In rev-vdW-DF2 that found a state over 0.1 eV lower (3% of a mean formation energy) in 6 of them, by at most 0.8 eV. The larger ones among them had had about 50 to 65 starts on PET-MAD, where later ones have 112."], "first_starts_that_became_something_else_on_PET-MAD": {"BOC(CF3)(CHC(CF3)(O))* + H*": 74, "BHFOC(CF2)(CHC(CF3)(O))*": 3, "BOC(CF2)(CHC(CF3)(O))* + F* + H*": 2, "cyclo[BHOC(CF3)CC(CF3)O]* + H*": 2, "others": 15}, "formation_energy_eV": {"reaction": "BH3(g) + 2 H2O(g) + 5 CH4(g) + 6 HF(g) → BHOC(CF3)(CHC(CF3)(O))* + 15.5 H2(g)", "rev-vdW-DF2": 5.62, "r²SCAN+rVV10": 5.78, "optB88-vdW": 5.4, "RPBE": 9.46, "range": "4.06 eV, 62% of their mean size (0.38 eV without RPBE)", "signs": "agree"}, "in_rev-vdW-DF2": {"bonded": "B to 1 Ir; C to 1 Ir (×3); O to 1 Ir", "bonds_to_the_slab_Å": {"B1–Ir(s)": [2.07], "C4–Ir(s)": [2.12], "C5–Ir(s)": [2.26], "C7–Ir(s)": [2.17], "O8–Ir(s)": [2.02]}, "own_bonds_Å": {"B1–H2": 1.2, "B1–O3": 1.36, "O3–C4": 1.41, "C4–C5": 1.49, "C5–C7": 1.46, "C7–O8": 1.35, "C7–C9": 1.54, "C9–F10": 1.35, "C9–F11": 1.35, "C9–F12": 1.35, "C4–C13": 1.54, "C13–F14": 1.35, "C13–F15": 1.35, "C13–F16": 1.36}, "bader_charge_e": -0.46, "bader_charges_e": {"B1": 1.57, "O3": -1.28, "C4": 0.44, "C5": -0.1, "C7": 0.56, "O8": -0.96, "C9": 1.76, "F10": -0.64, "F11": -0.61, "F12": -0.64, "C13": 1.76, "F14": -0.61, "F15": -0.64, "F16": -0.64}, "work_function_eV": {"clean": 5.81, "with_it": 5.97}, "d_band_centre_of_the_bonded_atoms_when_clean_eV": -2.03, "largest_move_of_a_slab_atom_Å": 0.17, "wavenumbers_cm-1": "35 54 59 66 71 85 96 120 149 198 220 229 252 301 310 376 392 401 413 466 500 513 522 548 562 608 661 690 704 725 768 785 892 927 978 1018 1068 1084 1097 1103 1138 1171 1198 1218 1231 1363 2524 3062", "poses_and_their_eV_above_it_on_the_structures_mesh": [["B to 1 Ir; C to 1 Ir (×3); O to 1 Ir", 0.0], ["B to 2 Ir; C to 1 Ir (×3); O to 2 Ir", 0.07], ["B to 1 Ir; C to 1 Ir (×3); O to 1 Ir", 0.09], ["B to 2 Ir; C to 1 Ir (×3); O to 1 Ir", 0.15]], "structure_Å": "B1 0.00 0.00 2.04; H2 -0.99 0.20 2.70; O3 1.16 -0.15 2.73; C4 2.42 -0.46 2.18; C5 2.75 -1.90 2.10; H6 3.75 -2.14 2.48; C7 1.82 -3.03 2.13; O8 0.48 -2.89 2.03; C9 2.19 -4.13 3.13; F10 3.52 -4.39 3.17; F11 1.82 -3.73 4.37; F12 1.55 -5.29 2.88; C13 3.41 0.30 3.10; F14 3.22 -0.08 4.39; F15 3.24 1.63 3.04; F16 4.71 0.03 2.81; Ir(s) -0.07 -0.22 -0.01; Ir(s) 2.68 -0.22 0.09; Ir(s) 2.72 -3.05 0.15; Ir(s) -0.08 -2.97 0.09"}, "run_times": ["a search for a fragment's poses with the learned potential PET-MAD (141 atoms): 1,354 s on 16 vCPUs (AMD EPYC).", "relaxations with a learned potential, and not DFT (141 atoms): 22 s on one shared H100.", "rev-vdW-DF2 relaxation of a slab, 5 runs (125 to 141 atoms): 186 to 442 s each on 16 vCPUs (AMD EPYC, Intel Xeon).", "a run of the DFT code that needed more memory, 3 runs (125 to 141 atoms): 344 to 607 s each on 16 vCPUs (AMD EPYC, Intel Xeon).", "rev-vdW-DF2 single point on a slab, with a search for lower electronic states, 3 runs (125 to 141 atoms): 382 to 863 s each on 32 vCPUs (AMD EPYC, Intel Xeon).", "r²SCAN+rVV10 single point on a slab, with a search for lower electronic states, 2 runs (125 to 141 atoms): 405 to 453 s each on 16 vCPUs (AMD EPYC).", "optB88-vdW single point on a slab, with a search for lower electronic states, 2 runs (125 to 141 atoms): 155 to 169 s each on 16 vCPUs (AMD EPYC).", "RPBE single point on a slab, with a search for lower electronic states, 2 runs (125 to 141 atoms): 231 to 354 s each on 16 vCPUs (AMD EPYC, Intel Xeon).", "rev-vdW-DF2 single point on a slab, with a search for lower electronic states (125 atoms): 291 s on 16 vCPUs (Intel Xeon).", "rev-vdW-DF2 force constants of an adsorbate by finite differences in the DFT code, 3 runs (141 atoms): 1,509 to 4,957 s each on 16 vCPUs (AMD EPYC, Intel Xeon)."]}